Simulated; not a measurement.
{"formula": "Ca5Pt2In", "space_group": "I4/mcm", "property": "relaxed structure and formation energy", "method": {"name": "r²SCAN", "program": "our DFT code", "known_error": "On alloys and other crystals with few anions or none in our tests, it missed measured formation enthalpies by 0.05 eV per atom and volumes by 1.5% on average. Its competing phases and elements may have used any of our builds. Put on one zero, their energies agreed within 0.13 meV per atom in nine of ten, but about one magnetic run in fifty ended in another state."}, "notes": ["A learned potential took the relaxation's first steps, and DFT finished it. No distortion of lower symmetry was looked for, except any that an order of spins or orbitals brings, so the crystal may be unstable against one.", "The values with spin–orbit coupling rest on a further run, with no atom moved. All the others leave it out. In our tests on six compounds, our DFT code and VASP differed by 0.01 eV per atom on average in the coupling's effect on the formation energy.", "The hull is built from a list of measured and predicted phases of these elements, in the same method. Most of those were relaxed by a learned potential and then loosely by DFT, which in a few left the potential's cell as it was.", "In our tests the cohesive energies of 22 transition metals missed by 0.4 eV per atom on average, and a compound carries its elements' errors in proportion.", "The states at the Fermi level are averaged over about 0.1 eV.", "A label such as Ca1 counts that element's sites, in the structure's order.", "The formation energy is relative to fcc Ca, fcc Pt and tetragonal In.", "Our list of phases has no other structure of this formula, so none was compared."], "structure": {"cell": {"a": 7.851, "c": 14.393}, "sites": [["Ca", "4c", 0, 0, 0], ["Ca", "16l", 0.1698, 0.6698, 0.1342], ["Pt", "8h", 0.3742, 0.8742, 0], ["In", "4a", 0, 0, 0.25]], "relaxed_in": "r²SCAN", "before_relaxation": {"source": "a guess, made by putting other elements into another crystal's structure, and relaxing or resizing it with learned potentials", "space_group": "I4/mcm", "cell": {"a": 7.851, "c": 14.357}, "sites": [["Ca", "4c", 0, 0, 0], ["Ca", "16l", 0.169, 0.669, 0.1345], ["Pt", "8h", 0.3742, 0.8742, 0], ["In", "4a", 0, 0, 0.25]]}}, "values": {"formation_energy_eV_per_atom": -0.791, "energy_above_hull_meV_per_atom": 0, "cohesive_energy_eV_per_atom": 3.81, "band_gap_eV": 0.0, "states_at_fermi_level_per_eV_per_atom": 0.29, "unenhanced_sommerfeld_coefficient_mJ_per_K2_per_mol_of_atoms": 0.67, "density_g_per_cm3": 5.28, "volume_Å3_per_atom": 27.72, "magnetic_order": "none", "formation_energy_with_spin_orbit_eV_per_atom": -0.764, "band_gap_with_spin_orbit_eV": 0.0, "states_at_fermi_level_with_spin_orbit_per_eV_per_atom": 0.31, "dimensions_of_bonding": 3, "is_polar": false, "nearest_neighbours_Å": {"Pt–Pt": 2.79, "Ca–Pt": 2.98, "Ca–In": 3.36}, "neighbours": {"Ca1": "4 Pt at 3.10 Å, 8 Ca at 3.50 Å and 2 In at 3.60 Å", "Ca2": "3 Pt (1 at 2.98 and 2 at 3.04 Å), 2 In at 3.36 Å and 5 Ca at 3.50 to 3.86 Å", "Pt": "1 Pt at 2.79 Å and 8 Ca (2 at 2.98, 4 at 3.04 and 2 at 3.10 Å)", "In": "10 Ca (8 at 3.36 and 2 at 3.60 Å)"}, "lowest_mixture_of_other_formulas": [{"formula": "Ca7Pt3", "space_group": "Pnma", "share_of_atoms": 0.5, "formation_energy_eV_per_atom": -0.769, "structure_is_by_analogy": true}, {"formula": "CaIn", "space_group": "I4/mmm", "share_of_atoms": 0.25, "formation_energy_eV_per_atom": -0.586, "structure_is_from": "the Materials Project"}, {"formula": "Ca3Pt2", "space_group": "R-3", "share_of_atoms": 0.25, "formation_energy_eV_per_atom": -0.911, "structure_is_from": "the Materials Project"}], "energy_above_that_mixture_meV_per_atom": -32}, "notes_on_the_results": {"notes": ["The relaxed crystal is itself among the listed phases, one built by analogy with a form of Ca₅Pd₂In.", "No moments survive from a start with parallel spins.", "It has no gap, as the valence and conduction bands overlap, by at least 0.69 eV.", "With spin–orbit coupling it has no gap, as the valence and conduction bands overlap by at least 0.54 eV. Without it there is none, as they overlap by at least 0.69 eV. The two overlaps come from different k-points, so a change in them needn't all be the coupling's."]}, "run_times": {"relaxation_and_ground_state": ["The learned potential PET-MAD, first guess at the structure, which DFT may not use (16 atoms): 6 s on 4 vCPUs (Intel Xeon).", "Our DFT code, r²SCAN single point, 4 runs (16 atoms): from 8 s (75 k-points, light settings) to 25 s (3×3×3 k-mesh, spin-polarised) on 4 vCPUs, summing to 73 s.", "Our DFT code, r²SCAN relaxation (16 atoms, 5×5×5 k-mesh, 3 steps): 14 s on 16 vCPUs (AMD EPYC).", "Our DFT code, r²SCAN single point with band energies, 3 runs (16 atoms, 5×5×5 k-mesh): from 10 s (bands at 18 k-points) to 30 s (bands at 200 k-points) on 16 vCPUs (AMD EPYC), summing to 62 s.", "Our DFT code, r²SCAN single point with band energies (16 atoms, 5×5×5 k-mesh, bands at 6 k-points): 17 s on 4 vCPUs (AMD EPYC).", "Our DFT code, r²SCAN single point with density of states (16 atoms, 75 k-points, 600-point k-mesh for the density of states): 17 s on 16 vCPUs (AMD EPYC).", "Our DFT code, r²SCAN+SOC single point with density of states (16 atoms, 75 k-points, 600-point k-mesh for the density of states): 46 s on 16 vCPUs (AMD EPYC).", "Our DFT code, r²SCAN+SOC single point with band energies (16 atoms, 75 k-points, bands at 9 k-points): 22 s on 16 vCPUs (AMD EPYC).", "Together these used 49 vCPU-minutes."]}}